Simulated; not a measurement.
{"formula": "ZrP2S7", "space_group": "Fddd", "property": "lattice thermal conductivity", "of": {"temperature_K": 300}, "method": {"name": "the phonons' Boltzmann equation with three-phonon, four-phonon and isotope scattering, and wave-like tunnelling between branches, on forces from r²SCAN+rVV10", "program": "The DFT code, phono3py 4.13 and FourPhonon 1.3, with our own scripts for the force constants", "known_error": "In our test of r²SCAN near 300 K on 44 crystals that are bonded in three dimensions, it lay typically 13% above single crystals' measured values and 50% above polycrystals', and one in ten was off by a factor of 2."}, "notes": ["The crystal is taken as perfectly ordered, and any mixing of its elements on one kind of site, as in a solid solution, would usually lower the conductivity, and greatly if their masses differ widely.", "The conductivity is a mean over directions, for the perfect lattice as it is at 0 K, whether or not that survives to this temperature.", "The force constants were fitted to the forces in 36 randomly displaced supercells, with Born charges found by perturbation theory with r²SCAN.", "The strongest bonds set the cubic forces' share, which says little of a loosely held atom.", "The carriers' medians are weighted by the heat that each mode carries, and that of the free path needn't be the product of the other two. These medians follow whichever modes still carry the heat, so more scattering can raise them.", "Branches are counted from the lowest at each wavevector.", "The phonons' mesh has 180 wavevectors, and a listed mode's share of the heat is that of all its equivalent wavevectors together. The modes nearest Γ also stand for the longer waves that the mesh misses, so their shares, and those of the lowest frequencies, depend on the mesh.", "Tunnelling between branches is in the conductivity, and is left out of the shares of the heat and of the medians.", "An element's sites are numbered in the order in which the structure lists them.", "Wavevectors q are in the reciprocal axes of the conventional cell.", "The remaining notes are on the crystal's structure and ground state.", "The gap in r²SCAN+rVV10 is typically 20 to 30% too narrow, by our tests."], "values": {"conductivity_W_per_m_K": 2.0, "conductivity_by_axis_W_per_m_K": {"a": 1.5, "b": 2.0, "c": 2.6}, "isotopically_pure_conductivity_W_per_m_K": 2.1, "conductivity_in_100_nm_grains_W_per_m_K": 1.3, "conductivity_by_axis_within_one_100_nm_grain_W_per_m_K": {"a": 1.1, "b": 1.4, "c": 1.6}, "frequency_below_which_heat_is_carried_in_100_nm_grains_cm-1": {"50%": 44, "90%": 140}, "percent_of_heat_by_the_lowest_three_branches_in_100_nm_grains": 50, "lattice_thermal_diffusivity_mm2_per_s": 1.4, "isochoric_heat_capacity_MJ_per_m3_K": 1.45, "heat_carriers": {"median_free_path_nm": 49, "median_speed_km_per_s": 2.1, "median_lifetime_ps": 19, "percent_of_heat_capacity_that_carries_half_the_heat": 0.56}, "frequency_below_which_heat_is_carried_cm-1": {"50%": 33, "90%": 97}, "percent_of_heat_by_frequency_cm-1": {"0 to 20": 15, "20 to 40": 43, "40 to 60": 20, "60 to 80": 9, "80 to 100": 4, "100 to 120": 2, "120 to 140": 1, "140 to 160": 1, "160 to 180": 1, "over 180": 4}, "percent_of_heat_by_branch": {"1": 17, "2": 24, "3": 22, "4": 5, "5": 9, "6": 4, "7 to 120": 20}, "modes_that_carry_the_most_heat": [{"branch": 3, "at": "q = (0, 0, 1/3)", "equivalent_wavevectors": 2, "frequency_cm-1": 20, "speed_km_per_s": 5.4, "lifetime_ps": 120, "percent_of_heat": 6.6}, {"branch": 3, "at": "q = (1/5, 0, 1/3)", "equivalent_wavevectors": 4, "frequency_cm-1": 28, "speed_km_per_s": 3.5, "lifetime_ps": 35, "percent_of_heat": 3.9}, {"branch": 2, "at": "q = (0, 1/3, 1/3)", "equivalent_wavevectors": 4, "frequency_cm-1": 22, "speed_km_per_s": 2.7, "lifetime_ps": 50, "percent_of_heat": 3.2}, {"branch": 2, "at": "q = (1/5, 1/3, 1/3)", "equivalent_wavevectors": 8, "frequency_cm-1": 29, "speed_km_per_s": 2.6, "lifetime_ps": 26, "percent_of_heat": 2.6}, {"branch": 2, "at": "q = (0, 0, 1/3)", "equivalent_wavevectors": 2, "frequency_cm-1": 10, "speed_km_per_s": 2.5, "lifetime_ps": 190, "percent_of_heat": 2.4}, {"branch": 2, "at": "q = (1/5, 0, 1/3)", "equivalent_wavevectors": 4, "frequency_cm-1": 22, "speed_km_per_s": 2.3, "lifetime_ps": 47, "percent_of_heat": 2.3}, {"branch": 1, "at": "q = (0, 0, 1/3)", "equivalent_wavevectors": 2, "frequency_cm-1": 8, "speed_km_per_s": 2.0, "lifetime_ps": 270, "percent_of_heat": 2.2}, {"branch": 5, "at": "q = (0, 0, 2/3)", "equivalent_wavevectors": 2, "frequency_cm-1": 40, "speed_km_per_s": 5.2, "lifetime_ps": 34, "percent_of_heat": 2.0}], "heat_capacity_weighted_anharmonic_linewidth_percent_of_frequency": 1.3, "cubic_forces_at_classical_thermal_displacements_percent_of_harmonic": 15, "four_phonon_percent_of_heat_carrying_phonons_scattering": 6, "tunnelling_percent_of_conductivity": 10}, "structure": {"origin_choice": 2, "cell": {"a": 8.622, "b": 14.912, "c": 29.794}, "sites": [["Zr", "16g", 0.125, 0.125, 0.0152], ["P", "32h", 0.1294, 0.317, 0.182], ["S", "16f", 0.125, 0.4011, 0.125], ["S", "32h", 0.0318, 0.2836, 0.4242], ["S", "32h", 0.0751, 0.0039, 0.9474], ["S", "32h", 0.0889, 0.3441, 0.732]], "relaxed_in": "r²SCAN+rVV10", "starting_structure": "a calculated one from the Materials Project"}, "ground_state": {"method": "r²SCAN+rVV10", "program": "dft", "energy_above_hull_meV_per_atom": 0, "magnetic_order": "none"}, "notes_on_the_results": {"notes": ["The conductivity would be 6% higher without four-phonon scattering, and 8% higher in the relaxation-time approximation.", "Our own correction for the longest sound waves, which phono3py's mesh samples poorly, gives 9% of the conductivity.", "The grains' walls are taken to scatter every phonon. The conductivity in grains includes 0.20 W/(m K) of tunnelling, which was calculated again with the walls' scattering added to the modes' widths. The values by axis within one grain include tunnelling.", "Tunnelling isn't calculated again for the mean values without four-phonon scattering and with one isotope of each element, but is held at 0.20 W/(m K).", "By the fitted force constants, the lowest optical mode at Γ is 43 cm⁻¹, moving the atoms mostly along a, with 56% of its kinetic energy on S (22% on S4 and 18% on S3), 32% on Zr and 12% on P; and the lowest mode of the waves that double the cell, at the zone-boundary point q = (0, 0, 1), is 21 cm⁻¹, moving the atoms mostly along a, with 61% of its kinetic energy on S (20% on S4 and 16% on S3), 22% on Zr and 17% on P. Under 40 cm⁻¹ the fit can be off by tens of cm⁻¹, and can hide a weak instability. A mode can be low because its atoms are heavy, so these shares needn't show which atom is held most loosely.", "A separate calculation of its harmonic spectrum, by frozen waves, found no imaginary mode at its own wavevectors."]}, "run_times": {"this_property": ["Drawing of randomly displaced supercells: 2 s on 4 vCPUs (Intel Xeon).", "r²SCAN+rVV10 single point, 40 runs: from 13 s (120 atoms, 2 k-points) to 1.9 min (200 atoms, 2×2×2 k-mesh) on 16 vCPUs (AMD EPYC), summing to 23 min.", "r²SCAN DFPT permittivity and Born charges with their ground state (40 atoms, 15 k-points, further k-points of its own for the field's response): 65 s on 16 vCPUs (AMD EPYC).", "phono3py and FourPhonon, phonon Boltzmann transport with three-phonon scattering and randomly sampled four-phonon processes, after a fit of force constants to given forces (40 atoms, 180 three-phonon q-points): 14 min on 16 vCPUs (Intel Xeon).", "Together these used 9.9 vCPU-hours."]}}